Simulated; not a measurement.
{"step": "SiF2* → SiF* + F*", "face": "Mo₃Si(110)", "about": "Part of a network of reactions for the thermal atomic layer deposition of Mo3Si on itself. The slab was cut from the crystal at rev-vdW-DF2's lattice (a = 4.891 Å), and is 6.7 Å thick, with its lowest 44% of atoms held and Si outermost. In rev-vdW-DF2 it had the lowest surface energy of 15 endings of 5 low-index faces that aren't polar, each in its smallest cell, at chemical potentials midway between those of the film's equilibria with its two neighbouring solids. In rev-vdW-DF2's tests of this slab with Cl, CO and an adatom, a finer k-mesh than the energies' moved an energy of adsorption by up to 0.008 eV (0.5%), a wider cell (where the site was the same) by 0.005 eV (0.3%), and more held layers by 0.05 eV (3.1%), where the percentages are of those energies' mean size.", "method": "Plane-wave PAW DFT in our DFT code. rev-vdW-DF2 made the structures and vibrations, from starts that learned potentials proposed, and r²SCAN+rVV10, optB88-vdW and RPBE are single points on those structures. optB88-vdW is close kin to rev-vdW-DF2, so their agreement shows little, and RPBE has no dispersion, so it binds large fragments too weakly. A star marks what is adsorbed. Each fragment is alone in its cell on a clean face, where a film that grows is crowded and rough. Energies are electronic, with no zero-point energy unless they say so. The slab is Mo48Si24, with its lowest 32 atoms held, in a cell of 1.35 nm² by 22.5 Å, with a dipole correction. Its k-mesh is 2×2 shifted for structures and 3×3 shifted for energies, which are extrapolated from a Gaussian smearing of 0.2 eV. Each energy had a search for lower electronic states. rev-vdW-DF2's also tested for a magnet, and the other methods have spin only where it found one. Wavenumbers are with the slab held still, so by the reduced mass the stretch of a bond to one of its atoms is too low, by up to about half where that atom is much the lighter. Reactants and products are each at their lowest found, and apart, from runs that aren't among those timed here. Free molecules and solids were relaxed in rev-vdW-DF2 too, in cells and meshes of their own, and each method has one cutoff for them and the slab. Atoms count as bonded within 1.22 times the sum of their covalent radii plus 0.1 Å, and hollows of different stacking aren't told apart.", "search": "The learned potential PET-MAD began 18 scans and 40 guesses with the bonds half made, and refined the lowest, which it also tried at 24 other places. Another learned potential climbed from 32 copies of the lowest tops. DFT tried 4 of the lowest paths, and a lower one may exist. Moves between sites and conformers are taken to be faster than the step. One calculator jumped between all these structures, which is the likely cause of any warning on its trajectory's energy.", "known_errors": ["Against 15 barriers of small molecules on Ru, Rh, Ir and NiAl, derived from measurements (three are those of functionals that match molecular beams, one of them RPBE), the mean absolute error was 0.41 eV (46% of the mean size) in rev-vdW-DF2, 0.50 (55%) in r²SCAN+rVV10, 0.35 (39%) in optB88-vdW and 0.16 (18%) in RPBE. On average rev-vdW-DF2 put the 7 from the gas 0.56 eV (77%) too low, the 5 splittings on the surface 0.29 eV (31%) too low and the 3 recombinations 0.28 eV (22%) too high. In rev-vdW-DF2, 29 differences between them of over 0.2 eV (0.87 on average) were 58% off, and 86% had the right sign. So rev-vdW-DF2 missed our pass mark (0.2 eV and 25%, with differences under 50% off and 85% right in sign). RPBE met it. Trends between faces are barely tested. No measured case had a halogen, a precursor or a large ligand, or was on Mo or a silicide.", "A random 162 steps were searched again on PET-MAD alone, about three times as hard and from another seed. In rev-vdW-DF2 its top was over 0.1 eV lower (about 14% of a typical barrier) in 24, and that much higher in 11. Only 10 of the lower ones were converged saddles that lead to the products, and those were at most 0.5 eV lower.", "As a test of the program alone, VASP made r²SCAN+rVV10 single points on the same structures for 1099 steps of smaller fragments without spin. Its barriers differed from our DFT code's by a mean 0.004 eV (0.6% of their mean size), and by at most 0.03."], "outcome": "The top is a saddle that was converged on DFT's forces, with a negative curvature along its mode. DFT relaxations from its two sides gave the structures before and after it. Those could stop at 0.05 eV/Å, so either may be a shelf and no true minimum.", "top_above_the_reactants_eV": {"rev-vdW-DF2": 0.6, "r²SCAN+rVV10": 0.65, "optB88-vdW": 0.66, "RPBE": 0.65, "range": "0.06 eV, 9% of their mean size (0.06 eV without RPBE)"}, "top_above_the_free_molecule_eV": {"rev-vdW-DF2": -1.35, "r²SCAN+rVV10": -1.66, "optB88-vdW": -1.27, "RPBE": -0.9, "range": "0.76 eV, 59% of their mean size (0.39 eV without RPBE)", "signs": "agree"}, "reaction_energy_eV": {"rev-vdW-DF2": 0.15, "r²SCAN+rVV10": 0.18, "optB88-vdW": 0.2, "RPBE": 0.13, "range": "0.07 eV, 42% of their mean size (0.05 eV without RPBE)", "signs": "agree"}, "rates": {"about": "By transition-state theory, at kT/h over the highest in free energy of the top and the two sides, with no tunnelling, diffusion or count of equivalent paths. Where two fragments meet, a constant is per site, and is to be multiplied by both coverages. The adsorbate's atoms vibrate harmonically on a rigid slab, with imaginary modes and those under 50 cm⁻¹ raised to that, which understates the entropy of what is loosely bound.", "°C": [200, 300, 400], "forward": {"rev-vdW-DF2_zero_point_change_to_the_top_eV": -0.02, "rev-vdW-DF2_prefactor_over_the_top_at_300_°C_per_s": "1.3e+12", "log10_rate_constant_per_s": {"rev-vdW-DF2": [6.0, 7.0, 7.8], "r²SCAN+rVV10": [5.4, 6.6, 7.4], "optB88-vdW": [5.4, 6.6, 7.4], "RPBE": [5.4, 6.6, 7.4], "range": [0.6, 0.4, 0.4], "range_without_RPBE": [0.6, 0.4, 0.4]}}, "backward": {"rev-vdW-DF2_zero_point_change_to_the_top_eV": -0.01, "rev-vdW-DF2_prefactor_over_the_top_at_300_°C_per_s": "1.9e+12", "log10_rate_constant_per_s": {"rev-vdW-DF2": [7.6, 8.4, 9.0], "r²SCAN+rVV10": [7.3, 8.2, 8.8], "optB88-vdW": [7.5, 8.3, 8.9], "RPBE": [6.8, 7.8, 8.4], "range": [0.8, 0.6, 0.6], "range_without_RPBE": [0.3, 0.2, 0.2]}}, "from_the_gas": {"about": "Of an ideal gas that is trapped at every collision, and then either leaves or takes this step, on 15 sites a nm².", "collisions_per_site_and_s_at_10_Pa": [9900.0, 9000.0, 8300.0], "log10_chance_per_collision": {"rev-vdW-DF2": [0.0, 0.0, 0.0], "r²SCAN+rVV10": [0.0, 0.0, 0.0], "optB88-vdW": [0.0, 0.0, 0.0], "RPBE": [0.0, 0.0, 0.0], "range": [0.0, 0.0, 0.0], "range_without_RPBE": [0.0, 0.0, 0.0]}}}, "in_rev-vdW-DF2": {"apart": {"SiF2*": "Si to 1 Mo and 1 Si", "F*": "F to 1 Si", "SiF*": "Si to 2 Mo and 2 Si"}, "along_the_path": {"before": {"eV_against_the_top_on_the_structures_mesh": -0.24, "parting_F1–Si2_Å": 1.64, "bonded": "Si to 2 Mo and 2 Si"}, "top": {"eV_against_the_top_on_the_structures_mesh": 0.0, "parting_F1–Si2_Å": 1.85, "bonded": "F to 1 Si; Si to 2 Mo and 2 Si"}, "after": {"eV_against_the_top_on_the_structures_mesh": -0.3, "parting_F1–Si2_Å": 2.86, "bonded": "F to 1 Si; Si to 2 Mo and 2 Si"}}, "at_the_top": {"bonds_to_the_slab_Å": {"F1–Si(s)": [1.96], "Si2–Mo(s)": [2.49, 2.54], "Si2–Si(s)": [2.52, 2.62]}, "own_bonds_Å": {"F1–Si2": 1.85, "Si2–F3": 1.61}, "bader_charge_e": -0.59, "bader_charges_e": {"F1": -0.89, "Si2": 1.15, "F3": -0.85}, "work_function_eV": {"clean": 4.7, "with_it": 5.1}, "d_band_centre_of_the_bonded_atoms_when_clean_eV": -0.28, "largest_move_of_a_slab_atom_Å": 0.11, "wavenumbers_cm-1": "95i 100 133 159 197 225 304 462 852", "structure_Å": "F1 0.00 0.00 1.94; Si2 -0.08 1.78 1.43; F3 -0.13 2.34 2.94; Si(s) 0.03 -0.29 0.00; Mo(s) -1.59 1.72 -0.55; Mo(s) 1.54 1.97 -0.51; Si(s) -0.03 3.97 0.00"}}, "notes": ["No barrier was sought between the gas and its adsorbed state."], "run_times": ["a search for a fragment's poses with the learned potential PET-MAD (75 atoms): 401 s on 16 vCPUs (AMD EPYC).", "a search for a step's saddles with the learned potential PET-MAD (75 atoms): 516 s on 16 vCPUs (AMD EPYC).", "rev-vdW-DF2 search for a saddle and its ends in our DFT code, with the learned potential PET-MAD choosing the steps, 2 runs (75 atoms): 351 to 554 s each on 16 vCPUs (AMD EPYC).", "rev-vdW-DF2 relaxation of a slab in our DFT code (72 atoms): 31 s on 16 vCPUs (AMD EPYC).", "rev-vdW-DF2 single point on a slab in our DFT code, with a search for lower electronic states, 3 runs (72 to 75 atoms): 19 to 321 s each on 16 vCPUs (AMD EPYC).", "r²SCAN+rVV10 single point on a slab in our DFT code, with a search for lower electronic states, 2 runs (72 to 75 atoms): 95 to 128 s each on 16 vCPUs (AMD EPYC).", "optB88-vdW single point on a slab in our DFT code, with a search for lower electronic states, 2 runs (72 to 75 atoms): 30 to 44 s each on 16 vCPUs (AMD EPYC).", "RPBE single point on a slab in our DFT code, with a search for lower electronic states, 2 runs (72 to 75 atoms): 39 to 52 s each on 16 vCPUs (AMD EPYC).", "searches for saddles and their ends with a learned potential, and not DFT (75 atoms): 17 s on one shared H100.", "rev-vdW-DF2 force constants of an adsorbate by finite differences in our DFT code (75 atoms): 274 s on 16 vCPUs (AMD EPYC)."]}